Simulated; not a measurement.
{"property": "capture of carriers at a defect's level", "host": "cubic BN", "formula": "BN", "space_group": "F-43m", "defect": "Ti on a site of B", "symbol": "Ti_B", "level": "(0/-1)", "series": ["Capture at the levels of Ti_B in cubic BN", "Capture at the (0/-1) level of Ti_B in cubic BN, alone and with a neighbouring defect", "Capture at the (0/-1) level of defects on a site of B in cubic BN", "Capture at the (0/-1) level of Ti on a cation's site, in several hosts"], "method": "Every value is calculated by DFT, and not measured, in our plane-wave PAW DFT code. Each is under its method's name: the screened hybrid HSE06; DD-r²SCAN, which is r²SCAN with a share of 1/ε∞ = 0.224 of unscreened exact exchange; the middle-range hybrid HISS; or plain r²SCAN, whose gap is too narrow. The cell has 216 sites, on r²SCAN's lattice, with one mean-value k-point and smooth cutoffs centred on 480 eV (HSE06 and HISS) and 510 eV (DD-r²SCAN and r²SCAN). Each charge's start came from a search of many sites, shapes and spins in r²SCAN and HSE06. HSE06 relaxed those starts. To find two states that a downhill path joins, one charge's structure is then given the other charge and relaxed. Each method relaxed both states at those spins, and followed each along the line through the minima, with closed shells kept unpolarised. Lower electronic states were searched for at both minima's structures, and not at the other points. The points take a looser SCF tolerance than the default, which moved a test's energy by under 0.2 meV. Where the carrier leaves its orbital on the defect, the difference of the two curves is extended as a straight line. Levels have Kumagai and Oba's correction (Phys. Rev. B 89, 195205), and count from that method's own band edges. The ions beyond the cell are added, as a second vibration that a point charge displaces, to the relaxation energies, Huang–Rhys factors, light, barriers and cross-sections. Cross-sections follow Alkauskas, Yan and Van de Walle (Phys. Rev. B 90, 075202), on each method's anharmonic curves. All take HSE06's electron–phonon coupling with the bands within 26 meV of the edge, uncorrected for the cell's charge, and a point charge's Sommerfeld factor at HSE06's harmonic mean mass. That analysis is by our own code. There is no spin–orbit coupling, dispersion term, vibrational entropy or narrowing of the gap by vibrations.", "lab_check": {"result": "This kind missed most of the marks that were set before it was compared with measurements. Only its levels passed. The figures are HSE06's, mostly for Si, Ge and GaN, and no gate oxide or silicon nitride was checked.", "levels": "Passed in HSE06 and DD-r²SCAN, and missed in the other two. 55 of 57 were found, and missed by 0.13 eV on average (10% of the gap), and by up to 0.67. DD-r²SCAN's missed by 0.13, HISS's by 0.18 and r²SCAN's by 0.28. Differences within a host missed by 0.14 eV, which is 90% of their mean size, though those over 0.2 eV had the right sign in 93% of pairs. The only three in oxides (Ga₂O₃ and ZnO) were all about 0.4 eV too shallow (34 to 71% of their depth). HSE06's gaps of GaN and AlN are 8% too narrow, and the other hybrids' 5 to 16% too wide. Oxides' gaps may be further off.", "relaxation_energies": "Missed. 20 were too large by 0.17 eV on average (53% of the measured mean), as an offset and not a factor, and the other hybrids' were larger still. In GaN about 0.07 eV of that comes from how the measured ones are defined. Changes within a host were good to 28%, and those over 0.1 eV had the right sign in 96% of pairs. Ten phonon energies were 37% too low, largely as they leave out the ions beyond the cell.", "light": "Missed. All 16 energies were too low, by 0.45 eV on average (17%; DD-r²SCAN's missed by 12% and HISS's by 11%) and by up to 1.3 in ZnO, though changes over 0.2 eV within a host all had the right sign. Ten widths in GaN were within 11% on average, but their order was unreliable.", "cross_sections": "Missed badly. 30 of 44 got a value. The 16 that release under three times their relaxation energy were off by a median factor of 10, and by up to 10⁵. The other 14 were off by a median factor of about 6,000, and by up to 10¹⁰ or more, nearly all too low, as were all 7 at attractive centres.", "barriers": "Missed. The cross-sections' own had a value for only 11, which missed by 0.02 eV on average, or as much as their size. Of the 16 classical barriers on the curves, 8 were under 0.1 eV, and the rest were 0.12 to 2.3 eV. So a high barrier or a small cross-section here doesn't show that the real capture is slow."}, "known_error": "A random sample, of 69 levels of 25 defects, was repeated in HSE06 in a cell about twice as large, at one k-point. In gaps over 2 eV the levels moved by 0.3% of the gap on average, the relaxation energies by 1.5% of their mean and the barriers by 5% of theirs. In narrower gaps those were 1.3%, 7% and 27%, the last mostly in a few cases. Cross-sections typically moved under twofold, but at worst by over 10⁵ (in Ge). By the later, fuller set of those repeats, about one in nine distances between the minima, and one in seven Huang–Rhys factors, moved by 10% or more. Searching 26 crossings in all coordinates changed their barriers by about 20% of their mean, and lowered 5 by over 0.1 eV. In a small cell, VASP's HSE06 repeated 172 sums of the two relaxation energies to 0.3% of their mean in the wider gaps, and to 0.5% in the narrower. In one more it ended in another electronic state, and was 55% higher. A barrier that rests on an extended curve is rough. Searching 47 defects again, with three times the random moves, found a state that was over 0.1 eV lower at 5 of their 154 stable charges (3%), all in oxides.", "definitions": "Q is the mass-weighted distance along the straight line from the higher charge's minimum (x = 0) to the lower's (x = 1). A charge's relaxation energy is its energy at the other's structure above its own minimum. Its phonon energy is from the cell's curvature along Q about that minimum, and its Huang–Rhys factor counts the phonons in its relaxation. A barrier on the curves is the least classical energy at which the two states meet, with the carrier at its band's edge. Tunnelling or a crossing off the line can make a real activation energy far lower, and a repulsive centre's field adds to it. Marcus's is (released − λ)²/4λ, for the mean relaxation energy λ, where the two are within twofold. A capture is inverted if it releases more than the final charge's relaxation energy. Light's energies are vertical ones, between the level and that band's edge. They're given where they lie in the gap and both charges keep the carrier on the defect, and don't show that it glows. A width is at half height, for a Gaussian. It takes one vibration along the line for all those in the cell, and so is narrower than they would give wherever soft and stiff ones both take part. A cross-section is for direct capture by many phonons alone, into one final structure, and is the coefficient over √(3kT/m), with the density-of-states mass. It leaves out capture through excited or hydrogen-like states, other vibrations, Auger capture and light, so a real one can be far larger. The carrier is taken to be in its band, though many oxides trap holes by themselves. A host's atom between the sites, with an empty site beside it, has sometimes just swung aside by about 1 Å, with its bonds whole. A small v is a vacancy.", "band_gap_eV": {"HSE06": 5.79, "DD-r²SCAN": 6.68, "HISS": 6.65, "r²SCAN": 5.0}, "level_above_valence_band_eV": {"HSE06": 5.42, "DD-r²SCAN": 5.74, "HISS": 5.8, "r²SCAN": 4.83}, "distance_between_the_minima_u½Å": {"HSE06": 0.47, "DD-r²SCAN": 0.48, "HISS": 0.48, "r²SCAN": 0.57}, "longest_move_of_an_atom_Å": {"HSE06": 0.05, "DD-r²SCAN": 0.05, "HISS": 0.05, "r²SCAN": 0.06}, "part_of_each_relaxation_energy_from_ions_beyond_the_cell_eV": 0.15, "states": [{"charge": 0, "net_spin_μB": 1, "structure_in_HSE06": "One Ti lies on a 4-fold site of B, with 4 N at 1.85 Å.", "relaxation_energy_eV": {"HSE06": 0.47, "DD-r²SCAN": 0.5, "HISS": 0.52, "r²SCAN": 0.43}, "phonon_energy_meV": {"HSE06": 110, "DD-r²SCAN": 114, "HISS": 116, "r²SCAN": 85}, "Huang_Rhys_factor": {"HSE06": 3.8, "DD-r²SCAN": 4.0, "HISS": 4.1, "r²SCAN": 4.2}}, {"charge": -1, "net_spin_μB": 2, "structure_in_HSE06": "One Ti lies on a 4-fold site of B, with 4 N at 1.88 to 1.89 Å.", "relaxation_energy_eV": {"HSE06": 0.47, "DD-r²SCAN": 0.5, "HISS": 0.52, "r²SCAN": 0.41}, "phonon_energy_meV": {"HSE06": 110, "DD-r²SCAN": 114, "HISS": 116, "r²SCAN": 83}, "Huang_Rhys_factor": {"HSE06": 3.8, "DD-r²SCAN": 4.0, "HISS": 4.1, "r²SCAN": 4.0}}], "electron_capture": {"reaction": "Ti_B(0) + e⁻ → Ti_B(-1)", "centre": "neutral", "energy_released_eV": {"HSE06": 0.37, "DD-r²SCAN": 0.94, "HISS": 0.86, "r²SCAN": 0.17}, "barrier_on_the_curves_eV": {"HSE06": 0.0, "HISS": 0.06, "r²SCAN": 0.04}, "Marcus's_barrier_eV": {"HSE06": 0.0, "DD-r²SCAN": 0.1, "HISS": 0.06, "r²SCAN": 0.04}, "emitted_light_eV": {"DD-r²SCAN": 0.44, "HISS": 0.34}, "absorbed_light_that_frees_the_carrier_eV": {"HSE06": 0.84, "DD-r²SCAN": 1.44, "HISS": 1.37, "r²SCAN": 0.6}, "direct_multiphonon_cross_section_at_300_K_cm²": {"HSE06": 9.3e-18, "DD-r²SCAN": 4.6e-18, "HISS": 6.8e-18, "r²SCAN": 7.5e-18}, "its_range_among_the_hybrids_in_decades": 0.3, "in_HSE06": {"coupling_eV_per_u½Å": 0.0067, "coupling_taken_at": "Ti_B(-1)", "Sommerfeld_factor_at_300_K": 1.0, "coefficient_at_300_K_cm³_per_s": 1.7e-10, "cross_section_cm²": {"150 K": 1.3e-17, "450 K": 7.3e-18}, "its_activation_energy_near_300_K_eV": -0.01}}, "hole_capture": {"reaction": "Ti_B(-1) + h⁺ → Ti_B(0)", "centre": "attractive", "energy_released_eV": {"HSE06": 5.42, "DD-r²SCAN": 5.74, "HISS": 5.8, "r²SCAN": 4.83}, "barrier_on_the_curves_eV": {"HSE06": "over 2.5", "DD-r²SCAN": "over 2.5", "HISS": "over 2.5", "r²SCAN": "over 2.5"}, "Marcus's_barrier_eV": {"HSE06": "over 2.5", "DD-r²SCAN": "over 2.5", "HISS": "over 2.5", "r²SCAN": "over 2.5"}, "emitted_light_eV": {"HSE06": 4.95, "DD-r²SCAN": 5.24, "HISS": 5.28, "r²SCAN": 4.4}, "its_width_at_0_K_eV": {"HSE06": 0.57, "DD-r²SCAN": 0.6, "HISS": 0.61, "r²SCAN": 0.52}, "absorbed_light_that_frees_the_carrier_eV": {"DD-r²SCAN": 6.24, "HISS": 6.31}, "doubts_on_the_cross_section": "In HSE06 the capture releases over three times its relaxation energy, where one vibration gives far too little, and other routes usually take over. The coupling is that of one of several orbitals of nearly the same energy, so the carrier's own may differ. An attractive centre often captures much faster through its hydrogen-like states.", "direct_multiphonon_cross_section_at_300_K_cm²": {"HSE06": "under 1e-24", "DD-r²SCAN": "under 1e-24", "HISS": "under 1e-24", "r²SCAN": "under 1e-24"}, "in_HSE06": {"coupling_eV_per_u½Å": 0.0066, "coupling_taken_at": "Ti_B(0)", "Sommerfeld_factor_at_300_K": 16.0}}, "agreement_between_methods": {"the_level_lies": {"in the gap's upper half": "HSE06, DD-r²SCAN, HISS and r²SCAN"}, "the_lower_barrier_on_the_curves_is": {"the electron's": "HSE06, DD-r²SCAN, HISS and r²SCAN"}, "the_electron's_capture_is": {"not inverted": "HSE06 and r²SCAN", "inverted": "DD-r²SCAN and HISS"}, "the_hole's_capture_is": {"inverted": "HSE06, DD-r²SCAN, HISS and r²SCAN"}, "range_of_λ_among_the_hybrids_as_percent_of_its_mean": 10}, "atoms_in_HSE06": {"orbital_that_takes_the_carrier": "By Löwdin's projections at x = 0.5 and one k-point, which can make like atoms differ, it has 87% on Ti1 (mostly d), and 1% on the half of the atoms that is furthest from the defect.", "bonds_and_near_distances_that_change_most_Å_from_0_to_-1": ["N1–Ti1 1.849 → 1.892", "N2–Ti1 1.849 → 1.892", "N3–Ti1 1.849 → 1.892", "B1–N1 1.528 → 1.493", "N4–Ti1 1.850 → 1.885", "N4–B2 1.528 → 1.494"], "columns": "atom | place at x = 0, in Å from the defect's middle | move to x = 1, in Å | moments at x = 0 and 1, in μB | Bader charges likewise", "nearest_atoms": ["Ti1 | 0.00 0.00 0.00 | -0.01 -0.01 0.01 | 0.79 1.47 | 1.76 1.38", "N1 | 1.06 1.06 1.08 | 0.03 0.03 0.01 | 0.02 0.05 | -2.15 -2.24", "N2 | -1.06 1.06 -1.08 | -0.03 0.03 -0.01 | 0.02 0.05 | -2.15 -2.24", "N3 | 1.06 -1.06 -1.08 | 0.03 -0.03 -0.01 | 0.02 0.05 | -2.15 -2.24", "N4 | -1.06 -1.06 1.08 | -0.03 -0.03 0.02 | 0.02 0.05 | -2.15 -2.23", "B1 | 1.84 1.84 0.03 | 0.00 0.00 0.01 | 0.01 0.02 | 2.24 2.24", "B2 | -1.85 -1.85 0.03 | 0.00 0.00 0.02 | 0.01 0.02 | 2.24 2.24"]}, "curves_in_HSE06": {"columns": "x | Q in u½Å | the cell's energy in eV above its own minimum, of Ti_B(0) | of Ti_B(-1). Brackets mark a point that the curve leaves out, as one charge's electrons are changing their state there or before it, and a dash one that wasn't obtained.", "points": ["-2.83 | -1.33 | 2.601 | –", "-2.08 | -0.98 | 1.401 | –", "-1.36 | -0.64 | 0.601 | (1.542)", "-0.66 | -0.31 | 0.141 | 0.863", "0.00 | 0.00 | 0.000 | 0.317", "0.25 | 0.12 | 0.020 | 0.179", "0.50 | 0.23 | 0.080 | 0.080", "0.75 | 0.35 | 0.181 | 0.020", "1.00 | 0.47 | 0.321 | 0.000", "1.66 | 0.78 | 0.885 | 0.141", "2.37 | 1.11 | 1.789 | 0.601", "3.08 | 1.45 | 3.029 | 1.401", "3.84 | 1.80 | 4.674 | 2.601"]}, "host_crystal": {"primitive_cell_Å": ["1.8049 -1.8049 0.0000", "-1.8049 0.0000 -1.8049", "1.8049 1.8049 0.0000"], "supercell_matrix": [[-3, 0, 3], [-3, 0, -3], [-3, -6, -3]], "nearest_image_Å": 10.8, "means_over_directions_in_r²SCAN": {"optical_permittivity": 4.46, "static_permittivity": 6.93, "mean_longitudinal_optical_phonon_meV": 161}, "masses_of_one_band_and_valley_in_HSE06": {"electron": {"density_of_states": 0.41, "harmonic_mean": 0.37}, "hole": {"density_of_states": 1.0, "harmonic_mean": 0.49}}}, "run_times": ["HSE06 relaxation and search for lower electronic states in our DFT code, 3 runs (216 atoms): 32 to 40 s each on one H100.", "HSE06 in our DFT code: both charges' relaxations, the points of both curves, and the searches for lower electronic states (216 atoms): 234 s on one H100.", "HSE06 relaxation of the perfect supercell, and band edges in the primitive cell, in our DFT code (216 atoms): 10 s on one H100.", "HSE06 electron–phonon couplings with the band edges in our DFT code (216 atoms): 109 s on one H100.", "DD-r²SCAN in our DFT code: both charges' relaxations, the points of both curves, and the searches for lower electronic states (216 atoms): 204 s on one H100.", "DD-r²SCAN relaxation of the perfect supercell, and band edges in the primitive cell, in our DFT code (216 atoms): 12 s on one H100.", "HISS in our DFT code: both charges' relaxations, the points of both curves, and the searches for lower electronic states (216 atoms): 223 s on one H100.", "HISS relaxation of the perfect supercell, and band edges in the primitive cell, in our DFT code (216 atoms): 22 s on one H100.", "r²SCAN in our DFT code: both charges' relaxations, the points of both curves, and the searches for lower electronic states (216 atoms): 795 s on 32 vCPUs (AMD EPYC 9755).", "r²SCAN relaxation of the perfect supercell, and band edges in the primitive cell, in our DFT code (216 atoms): 12 s on 32 vCPUs (AMD EPYC 9755)."]}